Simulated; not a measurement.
{"material": "Zr₃Cu₄Si₂ on AlGaN₂(000-1)", "family": "contacts to nitride semiconductors", "design": {"semiconductor": "AlGaN2", "face": "(000-1)", "contact": "Zr3Cu4Si2"}, "name": "Zr₃Cu₄Si₂ on AlGaN₂(000-1)", "semiconductor": "AlGaN2", "semiconductor_face": "(000-1)", "contact": "Zr3Cu4Si2", "contact_structure": "relaxed from COD 1539121", "contact_space_group": "P-62m", "spin": "none, so any magnetic order is left out", "terminating_element": null, "segregated_element": null, "method": "Periodic cells of alternating semiconductor and contact, each with two interfaces and its own orientation of the contact, which takes the strain. The learned potential PET-MAD chose each cell's endings and arrangement. Our DFT code then relaxed all but the semiconductor's middle in r²SCAN (PAW, 480 eV). A barrier joins r²SCAN's Fermi level to the bulk's HSE06 band edges through the electrostatic potential in that middle, with spin–orbit coupling in the valence edge. It is the named face's, and the interface energy is the mean of that face's and the opposite one's. The interface energy is against the bulk semiconductor and the strained contact, whose strain energy is the learned potential's, at the chemical potentials given, which are in the middle of any range that is left free, and against the pure element for any added atoms. That with no reservoir has each cell at the potentials that favour it least, of those that the two crystals allow with the difference between the two mixed elements held as given. A relaxation has settled once its forces are under 0.12 eV/Å and the next step promises under 0.03 eV, or once they are under 0.35 eV/Å and two steps have gained under 0.03 eV.", "check_against_measurements": {"summary": "This method failed its comparison with measurements on such contacts. Against published electron barriers of 13 contacts on GaN and AlN, it was 1.16 eV off (root mean square), though studies of n-type and p-type layers differ by more than that among themselves. Within one study, the difference between two contacts was 1.00 eV off, which is worse than the 0.42 eV of predicting none. AlGaN₂, BN, most compounds and interface energies are unchecked. That comparison came before the search was made to favour stoichiometric faces, and a rerun of most of its cases was still worse than predicting none. The calculated gaps of GaN and AlN are 3.15 and 5.61 eV, against a measured 3.43 (Liu et al., MRS Proceedings) and 6.02 (Physical Review B 82, 075208, 2010). So these values are this method's, and aren't known to be a real contact's.", "properties": {}}, "notes": ["with one cell, the barrier is that of the arrangement found, and another search could give a different one", "across this face the ordered alloy is a stack of pure planes, and each face is tried with only three of its four endings, so which parent compound's layer the contact meets, and a surplus of up to a plane, needn't be a preference", "on this polar face the barrier is rough, as the potential's slope in the semiconductor's middle is followed in a straight line to the face", "every interface is clean and at 0 K; the search lets the outer 3 to 4 Å of each crystal mix, which for a reactive metal can take up most or all of the contact, as that may be only 11 Å thick", "the search is short and can miss the lowest arrangement, and the barriers have no image lowering or band bending", "the k-mesh is shifted to leave out the zone's centre, so states at a band's very edge aren't sampled; a negative barrier means that the Fermi level lies in the band, and its size is rough", "VASP supplied the band edges' small steps from the k-mesh to the true extrema, and the spin–orbit shift", "the two mixed elements' chemical potentials differ as the energies of formation of AlN and GaN do, or as nearly as the contact allows", "in choosing the cells, any more or less N than a stoichiometric face has was priced at whichever end of the semiconductor's range of chemical potentials favours it least", "AlGaN₂ is an ordered crystal, which stands for the alloy with equal parts", "the search could add or remove outer atoms, so the element that meets the contact needn't be the one that usually ends this face"], "caution": "Some of these results are doubtful; see the notes after them.", "electron_barrier_eV": 2.74, "hole_barrier_eV": 1.45, "hse06_band_gap_eV": 4.18, "interface_energy_J_per_m2": 0.08, "interface_energy_with_no_reservoir_J_per_m2": 1.89, "values_are": "means over the cells", "cells_without_a_result": 0, "barrier_standard_error_eV": 0.27, "barrier_standard_error_is": "from the 0.27 eV by which such a contact's cells usually scatter", "chemical_potentials_against_the_elements_eV": {"Al": -2.6, "Ga": -0.65, "N": -0.65, "Zr": -0.57, "Cu": -0.42, "Si": -0.85}, "cells": [{"contact_face": "(0001)", "contact_strains_percent": [-0.6, -0.6], "area_angstrom2": 34.3, "formula": "Al15Cu12Ga16N36Si6Zr13", "electron_barrier_eV": 2.74, "hole_barrier_eV": 1.45, "interface_energy_J_per_m2": 0.08, "rough_electron_barrier_at_the_opposite_face_eV": 0.93, "k_mesh": [6, 6, 1], "largest_force_eV_per_angstrom": 0.118, "relaxation_settled": true, "thickest_mixed_layer_angstrom": 1.2, "contact_atoms": 31, "contact_atoms_over_3.6_angstrom_from_the_semiconductors": 17, "structure_from_the_learned_potential": {"lattice_angstrom": [[6.291, 0.0, 0.0], [3.145, 5.448, 0.0], [-0.325, 1.107, 35.968]], "species": ["Cu", "Cu", "Cu", "Si", "Si", "Cu", "Zr", "Zr", "Zr", "N", "N", "N", "N", "Zr", "Ga", "Ga", "N", "N", "N", "N", "Ga", "Ga", "Al", "Al", "Al", "Al", "N", "N", "N", "N", "Ga", "Ga", "Ga", "Ga", "N", "N", "N", "N", "Al", "Al", "Al", "Al", "N", "N", "N", "N", "Ga", "Ga", "Ga", "Ga", "N", "N", "N", "N", "Al", "Al", "Al", "Al", "N", "N", "N", "N", "Ga", "Ga", "Ga", "Ga", "N", "N", "N", "N", "Al", "Al", "Al", "N", "N", "N", "N", "Zr", "Zr", "Zr", "Si", "Cu", "Si", "Cu", "Cu", "Zr", "Zr", "Zr", "Cu", "Si", "Si", "Cu", "Cu", "Cu", "Zr", "Zr", "Zr", "Cu"], "cartesian_positions_angstrom": [[6.906, 1.456, -13.882], [3.783, 4.187, -13.823], [7.453, 5.573, -14.066], [6.079, 3.616, -13.572], [2.837, 2.041, -13.578], [8.99, 5.551, -12.343], [4.502, 2.726, -11.274], [7.686, 2.934, -11.086], [5.734, 5.55, -11.624], [1.609, 1.085, -9.947], [4.505, 0.63, -11.04], [3.04, 3.522, -9.868], [6.034, 3.512, -10.018], [6.081, 0.131, -9.85], [3.145, 3.526, -7.893], [6.247, 3.626, -8.078], [7.812, 2.752, -7.279], [4.732, 2.751, -7.221], [6.374, -0.024, -7.379], [6.284, 5.408, -7.278], [1.696, 0.981, -7.965], [4.681, 0.939, -7.768], [0.024, -0.008, -5.402], [7.845, 2.732, -5.375], [6.286, 5.429, -5.36], [4.725, 2.735, -5.329], [4.728, 0.898, -4.86], [6.288, 3.631, -4.8], [1.572, 0.908, -4.84], [3.137, 3.635, -4.834], [4.718, 0.908, -2.846], [6.291, 3.632, -2.846], [1.573, 0.908, -2.846], [3.145, 3.632, -2.846], [0.0, 0.0, -2.178], [7.864, 2.724, -2.178], [6.291, 5.448, -2.178], [4.718, 2.724, -2.178], [0.0, 0.0, -0.286], [7.864, 2.724, -0.286], [6.291, 5.448, -0.286], [4.718, 2.724, -0.286], [4.718, 0.908, 0.286], [6.291, 3.632, 0.286], [1.573, 0.908, 0.286], [3.145, 3.632, 0.286], [4.718, 0.908, 2.252], [6.291, 3.632, 2.252], [1.573, 0.908, 2.252], [3.145, 3.632, 2.252], [0.0, 0.0, 2.919], [7.864, 2.724, 2.919], [6.291, 5.448, 2.919], [4.718, 2.724, 2.919], [-0.005, -0.002, 4.812], [7.864, 2.731, 4.815], [6.298, 5.446, 4.815], [4.719, 2.724, 4.819], [4.72, 0.903, 5.389], [6.295, 3.635, 5.384], [1.57, 0.906, 5.392], [3.142, 3.636, 5.384], [1.566, 0.907, 7.335], [6.249, 3.61, 7.347], [3.189, 3.614, 7.349], [4.721, 0.957, 7.356], [4.718, 2.728, 8.007], [7.866, 2.735, 7.998], [6.296, 5.446, 8.007], [9.426, 5.443, 8.034], [1.584, 2.737, 9.824], [6.285, 5.457, 9.834], [9.438, 5.445, 9.878], [1.568, 0.916, 10.443], [6.446, 3.714, 10.644], [4.703, 0.752, 10.682], [2.989, 3.711, 10.715], [4.744, 2.735, 11.365], [7.778, 4.569, 12.22], [1.794, 1.177, 12.515], [5.632, 4.674, 14.098], [6.421, 2.486, 14.134], [2.706, 3.041, 14.169], [4.188, 1.172, 14.154], [3.311, 5.334, 14.281], [2.04, 1.192, 16.172], [4.4, 3.459, 16.311], [7.519, 4.366, 16.174], [5.691, 1.2, 16.222], [2.528, 3.009, 18.226], [5.709, 4.854, 18.23], [6.466, 2.533, 18.209], [3.319, 5.324, 18.213], [4.157, 1.204, 18.216], [1.99, 1.203, 20.252], [4.387, 3.475, 20.234], [7.55, 4.404, 20.217], [5.702, 1.208, 20.192]]}, "structure_relaxed_in_r2scan": {"lattice_angstrom": [[6.291, 0.0, 0.0], [3.145, 5.448, 0.0], [-0.38, 1.515, 35.773]], "species": ["Cu", "Cu", "Cu", "Si", "Si", "Cu", "Zr", "Zr", "Zr", "N", "N", "N", "N", "Zr", "Ga", "Ga", "N", "N", "N", "N", "Ga", "Ga", "Al", "Al", "Al", "Al", "N", "N", "N", "N", "Ga", "Ga", "Ga", "Ga", "N", "N", "N", "N", "Al", "Al", "Al", "Al", "N", "N", "N", "N", "Ga", "Ga", "Ga", "Ga", "N", "N", "N", "N", "Al", "Al", "Al", "Al", "N", "N", "N", "N", "Ga", "Ga", "Ga", "Ga", "N", "N", "N", "N", "Al", "Al", "Al", "N", "N", "N", "N", "Zr", "Zr", "Zr", "Si", "Cu", "Si", "Cu", "Cu", "Zr", "Zr", "Zr", "Cu", "Si", "Si", "Cu", "Cu", "Cu", "Zr", "Zr", "Zr", "Cu"], "cartesian_positions_angstrom": [[7.068, 0.904, -13.62], [3.994, 3.882, -13.308], [8.024, 4.453, -13.56], [6.154, 3.12, -13.46], [2.776, 1.932, -13.413], [8.026, 6.693, -12.902], [4.315, 2.317, -10.557], [7.653, 2.898, -11.073], [5.749, 5.258, -11.641], [1.78, 0.992, -9.995], [4.588, 0.11, -11.337], [2.882, 3.508, -9.709], [5.964, 3.426, -9.971], [6.212, 0.004, -10.152], [3.101, 3.586, -7.771], [6.241, 3.62, -8.015], [7.791, 2.71, -7.252], [4.71, 2.745, -7.21], [6.349, 0.018, -7.369], [6.333, 5.424, -7.299], [1.69, 0.946, -7.989], [4.715, 0.966, -8.004], [0.016, 0.016, -5.413], [7.837, 2.719, -5.362], [6.304, 5.44, -5.394], [4.722, 2.727, -5.344], [4.73, 0.902, -4.821], [6.287, 3.638, -4.793], [1.583, 0.902, -4.82], [3.131, 3.642, -4.828], [4.718, 0.908, -2.846], [6.291, 3.632, -2.846], [1.573, 0.908, -2.846], [3.145, 3.632, -2.846], [0.0, 0.0, -2.178], [7.864, 2.724, -2.178], [6.291, 5.448, -2.178], [4.718, 2.724, -2.178], [0.0, 0.0, -0.286], [7.864, 2.724, -0.286], [6.291, 5.448, -0.286], [4.718, 2.724, -0.286], [4.718, 0.908, 0.286], [6.291, 3.632, 0.286], [1.573, 0.908, 0.286], [3.145, 3.632, 0.286], [4.718, 0.908, 2.252], [6.291, 3.632, 2.252], [1.573, 0.908, 2.252], [3.145, 3.632, 2.252], [0.0, 0.0, 2.919], [7.864, 2.724, 2.919], [6.291, 5.448, 2.919], [4.718, 2.724, 2.919], [-0.008, -0.003, 4.817], [7.862, 2.73, 4.818], [6.294, 5.445, 4.818], [4.716, 2.724, 4.826], [4.716, 0.903, 5.38], [6.292, 3.634, 5.375], [1.569, 0.907, 5.386], [3.14, 3.636, 5.378], [1.562, 0.905, 7.337], [6.245, 3.606, 7.351], [3.184, 3.613, 7.358], [4.716, 0.955, 7.36], [4.714, 2.725, 8.009], [7.861, 2.731, 7.988], [6.291, 5.442, 7.993], [9.422, 5.444, 8.018], [1.574, 2.729, 9.827], [6.274, 5.442, 9.831], [9.428, 5.446, 9.873], [1.565, 0.912, 10.441], [6.436, 3.704, 10.638], [4.688, 0.743, 10.674], [2.984, 3.711, 10.674], [4.725, 2.732, 11.293], [7.771, 4.557, 12.236], [1.83, 1.124, 12.517], [5.723, 4.648, 14.114], [6.512, 2.461, 14.217], [2.754, 3.01, 14.132], [4.269, 1.155, 14.183], [3.382, 5.28, 14.304], [2.101, 1.149, 16.148], [4.475, 3.404, 16.298], [7.608, 4.328, 16.185], [5.754, 1.159, 16.228], [2.617, 2.92, 18.209], [5.742, 4.851, 18.205], [6.535, 2.483, 18.197], [3.385, 5.277, 18.218], [4.229, 1.162, 18.236], [2.184, 1.19, 20.377], [4.466, 3.458, 20.188], [7.598, 4.343, 20.051], [5.822, 1.156, 20.238]]}}], "notes_on_the_results": {"notes": ["in cell 1 the two interfaces together hold much more N than the semiconductor's formula gives, as the search could add and remove atoms; a real contact with less N to draw on could have another barrier", "the search could add or remove atoms at the chemical potentials given, as if from a reservoir, and the interface energy includes what that gained; had the two crystals been their only source, with pure elements left over or the alloy's proportions shifted, the same cells would give 1.89 J/m², or less if those elements reacted in turn"]}, "run_times": ["structure search with the learned potential PET-MAD (98 atoms): 488 s on 16 vCPUs (AMD EPYC).", "r²SCAN relaxation in our DFT code (98 atoms): 531 s on 16 vCPUs (AMD EPYC).", "r²SCAN single point in our DFT code (98 atoms): 450 s on 16 vCPUs (AMD EPYC)."]}